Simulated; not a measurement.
{"property": "capture of carriers at a defect's level", "host": "wurtzite ZnO", "formula": "ZnO", "space_group": "P6_3mc", "defect": "Cu on a site of Zn next to an interstitial Li", "symbol": "Cu_Zn–Li_i", "level": "(+1/0)", "method": "Every value is calculated by DFT, and not measured, in our plane-wave PAW DFT code. Each is under its method's name: the screened hybrid HSE06; DD-r²SCAN, which is r²SCAN with a share of 1/ε∞ = 0.229 of unscreened exact exchange; the middle-range hybrid HISS; or plain r²SCAN, whose gap is too narrow. The cell has 140 sites, on r²SCAN's lattice, with one mean-value k-point and smooth cutoffs centred on 510 eV (HSE06 and HISS) and 540 eV (DD-r²SCAN and r²SCAN). Each charge's start came from a search of many sites, shapes and spins in r²SCAN and HSE06, on an earlier build. HSE06 relaxed those starts. To find two states that a downhill path joins, one charge's structure is then given the other charge and relaxed. Each method relaxed both states at those spins, and followed each along the line through the minima, with closed shells kept unpolarised. Lower electronic states were searched for at both minima's structures, and not at the other points. The points take a looser SCF tolerance than the default, which moved a test's energy by under 0.2 meV. Where the carrier leaves its orbital on the defect, the difference of the two curves is extended as a straight line. Levels have Kumagai and Oba's correction (Phys. Rev. B 89, 195205), and count from that method's own band edges. The ions beyond the cell are added, as a second vibration that a point charge displaces, to the relaxation energies, Huang–Rhys factors, light, barriers and cross-sections. Cross-sections follow Alkauskas, Yan and Van de Walle (Phys. Rev. B 90, 075202), on each method's anharmonic curves. All take HSE06's electron–phonon coupling with the bands within 26 meV of the edge, uncorrected for the cell's charge, and a point charge's Sommerfeld factor at HSE06's harmonic mean mass. That analysis is by our own code. There is no spin–orbit coupling, dispersion term, vibrational entropy or narrowing of the gap by vibrations.", "lab_check": {"result": "This kind missed most of the marks that were set before it was compared with measurements. Only its levels passed. The figures are HSE06's, mostly for Si, Ge and GaN, and no gate oxide or silicon nitride was checked.", "levels": "Passed in HSE06 and DD-r²SCAN, and missed in the other two. 55 of 57 were found, and missed by 0.13 eV on average (10% of the gap), and by up to 0.67. DD-r²SCAN's missed by 0.13, HISS's by 0.18 and r²SCAN's by 0.28. Differences within a host missed by 0.14 eV, which is 90% of their mean size, though those over 0.2 eV had the right sign in 93% of pairs. The only three in oxides (Ga₂O₃ and ZnO) were all about 0.4 eV too shallow (34 to 71% of their depth). HSE06's gaps of GaN and AlN are 8% too narrow, and the other hybrids' 5 to 16% too wide. Oxides' gaps may be further off.", "relaxation_energies": "Missed. 20 were too large by 0.17 eV on average (53% of the measured mean), as an offset and not a factor, and the other hybrids' were larger still. In GaN about 0.07 eV of that comes from how the measured ones are defined. Changes within a host were good to 28%, and those over 0.1 eV had the right sign in 96% of pairs. Ten phonon energies were 37% too low, largely as they leave out the ions beyond the cell.", "light": "Missed. All 16 energies were too low, by 0.45 eV on average (17%; DD-r²SCAN's missed by 12% and HISS's by 11%) and by up to 1.3 in ZnO, though changes over 0.2 eV within a host all had the right sign. Ten widths in GaN were within 11% on average, but their order was unreliable.", "cross_sections": "Missed badly. 30 of 44 got a value. The 16 that release under three times their relaxation energy were off by a median factor of 10, and by up to 10⁵. The other 14 were off by a median factor of about 6,000, and by up to 10¹⁰ or more, nearly all too low, as were all 7 at attractive centres.", "barriers": "Missed. The cross-sections' own had a value for only 11, which missed by 0.02 eV on average, or as much as their size. Of the 16 classical barriers on the curves, 8 were under 0.1 eV, and the rest were 0.12 to 2.3 eV. So a high barrier or a small cross-section here doesn't show that the real capture is slow."}, "known_error": "A random sample, of 69 levels of 25 defects, was repeated in HSE06 in a cell about twice as large, at one k-point. In gaps over 2 eV the levels moved by 0.3% of the gap on average, the relaxation energies by 1.5% of their mean and the barriers by 5% of theirs. In narrower gaps those were 1.3%, 7% and 27%, the last mostly in a few cases. Cross-sections typically moved under twofold, but at worst by over 10⁵ (in Ge). By the later, fuller set of those repeats, about one in nine distances between the minima, and one in seven Huang–Rhys factors, moved by 10% or more. Searching 26 crossings in all coordinates changed their barriers by about 20% of their mean, and lowered 5 by over 0.1 eV. In a small cell, VASP's HSE06 repeated 172 sums of the two relaxation energies to 0.3% of their mean in the wider gaps, and to 0.5% in the narrower. In one more it ended in another electronic state, and was 55% higher. A barrier that rests on an extended curve is rough. Searching 61 defects again, with three times the random moves, found a lower state at 7 of their 183 stable charges (4%).", "definitions": "Q is the mass-weighted distance along the straight line from the higher charge's minimum (x = 0) to the lower's (x = 1). A charge's relaxation energy is its energy at the other's structure above its own minimum. Its phonon energy is from the cell's curvature along Q about that minimum, and its Huang–Rhys factor counts the phonons in its relaxation. A barrier on the curves is the least classical energy at which the two states meet, with the carrier at its band's edge. Tunnelling or a crossing off the line can make a real activation energy far lower, and a repulsive centre's field adds to it. Marcus's is (released − λ)²/4λ, for the mean relaxation energy λ, where the two are within twofold. A capture is inverted if it releases more than the final charge's relaxation energy. Light's energies are vertical ones, between the level and that band's edge. They're given where they lie in the gap and both charges keep the carrier on the defect, and don't show that it glows. A width is at half height, for a Gaussian. It takes one vibration along the line for all those in the cell, and so is narrower than they would give wherever soft and stiff ones both take part. A cross-section is for direct capture by many phonons alone, into one final structure, and is the coefficient over √(3kT/m), with the density-of-states mass. It leaves out capture through excited or hydrogen-like states, other vibrations, Auger capture and light, so a real one can be far larger. The carrier is taken to be in its band, though many oxides trap holes by themselves. A host's atom between the sites, with an empty site beside it, has sometimes just swung aside by about 1 Å, with its bonds whole. A small v is a vacancy.", "notes_with_values_in_HSE06_unless_they_name_another_method": ["Some of these results are doubtful; see the notes after them."], "band_gap_eV": {"HSE06": 2.54, "DD-r²SCAN": 3.35, "HISS": 3.46, "r²SCAN": 1.26}, "level_above_valence_band_eV": {"HSE06": 1.76, "DD-r²SCAN": 2.33, "HISS": 2.23, "r²SCAN": 0.72}, "distance_between_the_minima_u½Å": {"HSE06": 7.49, "DD-r²SCAN": 7.75, "HISS": 7.94, "r²SCAN": 7.06}, "longest_move_of_an_atom_Å": {"HSE06": 0.9, "DD-r²SCAN": 0.95, "HISS": 0.97, "r²SCAN": 0.82}, "part_of_each_relaxation_energy_from_ions_beyond_the_cell_eV": 0.21, "states": [{"charge": 1, "net_spin_μB": 1, "structure_in_HSE06": "One Li lies between the sites, with 3 O at 1.87 to 1.97 Å, 1 Cu at 2.41 Å and 5 Zn at 2.41 to 2.54 Å. One Cu lies 0.35 Å from a 4-fold site of Zn, with 4 O at 1.87 to 2.28 Å and 1 Li at 2.41 Å. Those two atoms are 2.41 Å apart.", "relaxation_is_a_rough_one_from_an_extended_curve_in": "r²SCAN", "relaxation_energy_eV": {"HSE06": 1.51, "DD-r²SCAN": 1.64, "HISS": 1.74, "r²SCAN": 1.09}, "phonon_energy_meV": {"HSE06": 25, "DD-r²SCAN": 25, "HISS": 27, "r²SCAN": 23}, "Huang_Rhys_factor": {"HSE06": 54.0, "DD-r²SCAN": 60.0, "HISS": 59.0, "r²SCAN": 41.0}}, {"charge": 0, "net_spin_μB": 0, "structure_in_HSE06": "One Li lies between the sites, with 3 O at 1.83 to 2.16 Å, 1 Cu at 2.23 Å and 3 Zn at 2.46 to 2.65 Å. One Cu lies between the sites, with 2 O at 1.80 to 1.84 Å, 1 Li at 2.23 Å and 4 Zn at 2.62 to 2.70 Å. A 4-fold site of Zn is empty, 1.25 Å from the Li and 1.09 Å from the Cu. Those two atoms are 2.23 Å apart.", "relaxation_energy_eV": {"HSE06": 1.16, "DD-r²SCAN": 1.24, "HISS": 1.29, "r²SCAN": 0.88}, "phonon_energy_meV": {"HSE06": 16, "DD-r²SCAN": 16, "HISS": 16, "r²SCAN": 14}, "Huang_Rhys_factor": {"HSE06": 64.0, "DD-r²SCAN": 68.0, "HISS": 70.0, "r²SCAN": 49.0}}], "electron_capture": {"reaction": "Cu_Zn–Li_i(+1) + e⁻ → Cu_Zn–Li_i(0)", "centre": "attractive", "energy_released_eV": {"HSE06": 0.79, "DD-r²SCAN": 1.02, "HISS": 1.23, "r²SCAN": 0.54}, "barrier_on_the_curves_eV": {"HSE06": 0.06, "DD-r²SCAN": 0.02, "HISS": 0.0, "r²SCAN": 0.07}, "Marcus's_barrier_eV": {"HSE06": 0.06, "DD-r²SCAN": 0.03, "HISS": 0.01, "r²SCAN": 0.05}, "absorbed_light_that_frees_the_carrier_eV": {"HSE06": 2.29, "DD-r²SCAN": 2.66, "HISS": 2.97}, "doubts_on_the_cross_section": "A value over 1.7e-13 cm² passes what s-wave scattering allows at 300 K, so it only shows that the capture is very fast.", "direct_multiphonon_cross_section_at_300_K_cm²": {"HSE06": 5e-14, "DD-r²SCAN": 2.4e-13, "HISS": 5.2e-13, "r²SCAN": 4.3e-14}, "its_range_among_the_hybrids_in_decades": 1.0, "in_HSE06": {"coupling_eV_per_u½Å": 0.026, "coupling_taken_at": "Cu_Zn–Li_i(0)", "Sommerfeld_factor_at_300_K": 8.9, "coefficient_at_300_K_cm³_per_s": 1.2e-06, "cross_section_cm²": {"150 K": 3.7e-14, "450 K": 5.3e-14}, "its_activation_energy_near_300_K_eV": 0.01}}, "hole_capture": {"reaction": "Cu_Zn–Li_i(0) + h⁺ → Cu_Zn–Li_i(+1)", "centre": "neutral", "energy_released_eV": {"HSE06": 1.76, "DD-r²SCAN": 2.33, "HISS": 2.23, "r²SCAN": 0.72}, "barrier_rests_on_an_extended_curve_in": "r²SCAN", "barrier_on_the_curves_eV": {"HSE06": 0.03, "r²SCAN": 0.05}, "Marcus's_barrier_eV": {"HSE06": 0.03, "DD-r²SCAN": 0.14, "HISS": 0.09, "r²SCAN": 0.02}, "emitted_light_eV": {"HSE06": 0.25, "DD-r²SCAN": 0.69, "HISS": 0.5}, "its_width_at_0_K_eV": {"DD-r²SCAN": 0.35, "HISS": 0.35}, "doubts_on_the_cross_section": "With the coupling at Cu_Zn–Li_i(0) instead, HSE06 gives 1.8e-16 cm². A value over 2.5e-14 cm² passes what s-wave scattering allows at 300 K, so it only shows that the capture is very fast.", "direct_multiphonon_cross_section_at_300_K_cm²": {"HSE06": 1.9e-13, "DD-r²SCAN": 1.4e-15, "HISS": 2.2e-14, "r²SCAN": 4.7e-14}, "its_range_among_the_hybrids_in_decades": 2.1, "in_HSE06": {"coupling_eV_per_u½Å": 0.045, "coupling_taken_at": "Cu_Zn–Li_i(+1)", "Sommerfeld_factor_at_300_K": 1.0, "coefficient_at_300_K_cm³_per_s": 1.7e-06, "cross_section_cm²": {"150 K": 2.1e-13, "450 K": 1.7e-13}, "its_activation_energy_near_300_K_eV": 0.0}}, "agreement_between_methods": {"the_level_lies": {"in the gap's upper half": "HSE06, DD-r²SCAN, HISS and r²SCAN"}, "the_lower_barrier_on_the_curves_is": {"neither, within 0.05 eV or both too high": "HSE06 and r²SCAN", "the electron's": "DD-r²SCAN and HISS"}, "the_electron's_capture_is": {"not inverted": "HSE06, DD-r²SCAN, HISS and r²SCAN"}, "the_hole's_capture_is": {"inverted": "HSE06, DD-r²SCAN and HISS", "not inverted": "r²SCAN"}, "range_of_λ_among_the_hybrids_as_percent_of_its_mean": 13}, "atoms_in_HSE06": {"orbital_that_takes_the_carrier": "By Löwdin's projections at x = 0.5 and one k-point, which can make like atoms differ, it has 66% on Cu1 (mostly d), 7% on O4 (mostly p), 6% on O2 (mostly p) and 6% on O3 (mostly p), and 2% on the half of the atoms that is furthest from the defect.", "bonds_and_near_distances_that_change_most_Å_from_+1_to_0": ["O4–Cu1 1.956 → 2.848", "O6–Li1 1.971 → 2.833", "Zn5–Li1 2.538 → 3.337", "O5–Li1 1.969 → 2.597", "O4–Li1 2.474 → 1.859", "O1–Cu1 2.279 → 2.843"], "columns": "atom | place at x = 0, in Å from the defect's middle | move to x = 1, in Å | moments at x = 0 and 1, in μB | Bader charges likewise", "nearest_atoms": ["Li1 | -0.04 -0.96 0.73 | -0.20 0.66 -0.59 | 0.00 0.00 | 0.88 0.88", "Cu1 | 0.04 0.96 -0.73 | 0.61 0.42 -0.29 | 0.77 0.00 | 1.19 0.59", "O1 | -0.03 0.73 1.54 | -0.05 0.00 0.11 | 0.00 0.00 | -1.35 -1.36", "O2 | -0.10 2.78 -1.10 | 0.04 0.25 -0.08 | 0.06 0.00 | -1.29 -1.26", "O3 | 1.51 -0.20 -1.02 | 0.06 -0.01 0.00 | 0.07 0.00 | -1.29 -1.30", "O4 | -1.56 -0.13 -1.04 | -0.13 -0.12 0.02 | 0.07 0.00 | -1.28 -1.35", "O5 | -1.58 -1.93 1.48 | -0.08 -0.06 0.04 | 0.00 0.00 | -1.35 -1.32", "O6 | 1.49 -1.94 1.49 | 0.06 -0.06 0.05 | 0.00 0.00 | -1.35 -1.32", "Zn1 | -1.76 -2.05 -0.55 | -0.03 -0.07 0.07 | 0.00 0.00 | 1.28 1.28", "Zn2 | 1.67 -2.12 -0.53 | -0.07 0.01 0.09 | 0.00 0.00 | 1.29 1.30", "Zn3 | -1.72 -0.06 2.26 | 0.00 -0.07 0.00 | 0.00 0.00 | 1.29 1.29", "Zn4 | 1.64 -0.07 2.27 | -0.07 -0.06 -0.05 | 0.00 0.00 | 1.28 1.30", "Zn5 | -0.06 -3.00 2.23 | -0.01 0.07 -0.04 | 0.00 0.00 | 1.29 1.30"]}, "curves_in_HSE06": {"columns": "x | Q in u½Å | the cell's energy in eV above its own minimum, of Cu_Zn–Li_i(+1) | of Cu_Zn–Li_i(0). Brackets mark a point that the curve leaves out, as one charge's electrons are changing their state there or before it, and a dash one that wasn't obtained.", "points": ["-0.53 | -4.00 | 2.658 | –", "-0.43 | -3.23 | 1.457 | –", "-0.32 | -2.39 | 0.657 | (2.107)", "-0.21 | -1.60 | 0.242 | 1.567", "0.00 | 0.00 | 0.000 | 0.952", "0.12 | 0.94 | 0.053 | 0.735", "0.25 | 1.87 | 0.180 | 0.568", "0.38 | 2.81 | 0.346 | 0.427", "0.50 | 3.74 | 0.528 | 0.299", "0.62 | 4.68 | 0.714 | 0.185", "0.75 | 5.62 | 0.902 | 0.090", "0.88 | 6.55 | 1.094 | 0.024", "1.00 | 7.49 | 1.297 | 0.000", "1.31 | 9.77 | 1.874 | 0.174", "1.56 | 11.69 | (2.466) | 0.602", "1.86 | 13.90 | – | 1.364", "2.19 | 16.39 | – | 2.475"]}, "host_crystal": {"primitive_cell_Å": ["3.2354 0.0000 0.0000", "-1.6177 2.8020 0.0000", "0.0000 0.0000 5.2115"], "supercell_matrix": [[2, 4, -1], [1, -3, -1], [-4, -3, -1]], "nearest_image_Å": 12.4, "means_over_directions_in_r²SCAN": {"optical_permittivity": 4.36, "static_permittivity": 9.08, "mean_longitudinal_optical_phonon_meV": 70}, "masses_of_one_band_and_valley_in_HSE06": {"electron": {"density_of_states": 0.25, "harmonic_mean": 0.25}, "hole": {"density_of_states": 1.7, "harmonic_mean": 0.7}}}, "notes_on_the_results": {"notes_with_values_in_HSE06_unless_they_name_another_method": ["This Cu_Zn–Li_i(0) lies 0.08 eV above the lowest that was found at that charge, and so is metastable. The level between the two charges' lowest states is at 1.68 eV from the valence band's edge.", "In Cu_Zn–Li_i(0), Cu has left its site.", "In HSE06, DD-r²SCAN, HISS and r²SCAN an atom moves by over 0.6 Å, so one straight vibration describes the change only roughly."]}, "run_times": ["HSE06 relaxation and search for lower electronic states in our DFT code, 4 runs (141 atoms): 24 to 53 s each on one H100.", "HSE06 in our DFT code: both charges' relaxations, the points of both curves, and the searches for lower electronic states (141 atoms): 265 s on one H100.", "HSE06 relaxation of the perfect supercell, and band edges in the primitive cell, in our DFT code (140 atoms): 13 s on one H200.", "HSE06 electron–phonon couplings with the band edges in our DFT code (141 atoms): 126 s on one H100.", "DD-r²SCAN in our DFT code: both charges' relaxations, the points of both curves, and the searches for lower electronic states (141 atoms): 301 s on one H100.", "DD-r²SCAN relaxation of the perfect supercell, and band edges in the primitive cell, in our DFT code (140 atoms): 17 s on one H200.", "HISS in our DFT code: both charges' relaxations, the points of both curves, and the searches for lower electronic states (141 atoms): 384 s on one H100.", "HISS relaxation of the perfect supercell, and band edges in the primitive cell, in our DFT code (140 atoms): 26 s on one H200.", "r²SCAN in our DFT code: both charges' relaxations, the points of both curves, and the searches for lower electronic states (141 atoms): 982 s on 32 vCPUs (AMD EPYC 9755).", "r²SCAN relaxation of the perfect supercell, and band edges in the primitive cell, in our DFT code (140 atoms): 12 s on 32 vCPUs (AMD EPYC)."]}